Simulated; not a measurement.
{"formula": "CaPO3F·2H2O", "space_group": "P-1", "property": "Seebeck coefficient against doping and temperature", "of": {"carriers": "electrons"}, "method": {"name": "Boltzmann equation at a constant relaxation time, on HSE06's bands with spin–orbit coupling, as our own script fitted them to its levels and r²SCAN's", "program": "The DFT code and BoltzTraP2 26.3.1", "known_error": "In our only tests with gaps over 1 eV in r²SCAN, on three oxides and TiCoSb, whose gaps reach 2.2 eV, it fell short of all 14 measured coefficients, typically by a third."}, "notes": ["BoltzTraP2 interpolated the bands from 234 k-points that symmetry leaves distinct, and misses further points near the edges by about 1 meV.", "Each mass is that of one parabolic band with as many electrons and the same conductivity or Seebeck coefficient.", "The values without an axis are for grains of all orientations side by side. In so low a symmetry the axes are the conductivity's principal ones, which are found anew at each doping and temperature.", "While one sign of carrier conducts, the coefficient depends on how the relaxation time changes with energy, and not on its length. The second set of values has scattering in proportion to the density of states, which in doped crystals missed measurements by more, nearly always falling short, and sometimes had the wrong sign.", "The highest power factor is sought among the dopings of 10¹⁷ to 10²¹ per cm³ that give the coefficient the carriers' own sign, and leave the Fermi level within 0.5 eV of the gap.", "Doping only moves the Fermi level in the static crystal's bands, which is crude at 10²¹ per cm³. Phonon drag and polarons are left out, and whether the crystal can be so doped or so heated isn't calculated.", "The remaining notes are on the crystal's structure and ground state.", "The gap in r²SCAN+rVV10 is typically 20 to 30% too narrow, by our tests."], "caution": "Some of these results are doubtful; see the notes after them.", "structure": {"cell": {"a": 5.702, "b": 5.96, "c": 8.252, "alpha": 109.26, "beta": 92.33, "gamma": 113.85}, "sites": [["Ca", "2i", 0.0251, 0.3282, 0.1493], ["H", "2i", 0.1129, 0.8656, 0.3668], ["H", "2i", 0.1937, 0.7764, 0.5101], ["H", "2i", 0.2255, 0.2943, 0.4785], ["H", "2i", 0.394, 0.2122, 0.3395], ["P", "2i", 0.4445, 0.1494, 0.8469], ["O", "2i", 0.0804, 0.7103, 0.3949], ["O", "2i", 0.2528, 0.1493, 0.967], ["O", "2i", 0.2238, 0.2152, 0.3549], ["O", "2i", 0.2692, 0.6963, 0.0671], ["O", "2i", 0.3601, 0.8678, 0.7162], ["F", "2i", 0.4128, 0.3066, 0.7306]], "relaxed_in": "r²SCAN+rVV10", "starting_structure": "a measured one from the Crystallography Open Database"}, "values": {"net_doping_per_cm3": [1e+18, 1e+19, 1e+20, 1e+21], "seebeck_coefficient_microvolt_per_K": {"300 K": [-410, -219, -71, null], "600 K": [-500, -304, -129, null], "900 K": [-553, -356, -171, null]}, "seebeck_coefficient_with_scattering_by_density_of_states_microvolt_per_K": {"300 K": [-362, -176, -47, null], "600 K": [-452, -258, -92, null], "900 K": [-504, -308, -129, null]}, "seebeck_coefficient_by_axis_microvolt_per_K": {"best conducting": {"300 K": [-411, -219, -72, null], "600 K": [-501, -305, -129, null], "900 K": [-554, -357, -172, null]}, "second": {"300 K": [-410, -219, -71, null], "600 K": [-500, -304, -129, null], "900 K": [-553, -356, -171, null]}, "third": {"300 K": [-410, -219, -71, null], "600 K": [-500, -304, -128, null], "900 K": [-553, -356, -170, null]}}, "conductivity_over_relaxation_time_1e18_per_ohm_m_s": {"300 K": [0.053, 0.53, 5.1, null], "600 K": [0.052, 0.52, 5.1, null], "900 K": [0.051, 0.51, 5.0, null]}, "conductivity_over_relaxation_time_by_axis_1e18_per_ohm_m_s": {"best conducting": {"300 K": [0.056, 0.56, 5.4, null], "600 K": [0.055, 0.55, 5.4, null], "900 K": [0.054, 0.54, 5.3, null]}, "second": {"300 K": [0.052, 0.52, 5.1, null], "600 K": [0.051, 0.51, 5.0, null], "900 K": [0.05, 0.5, 4.9, null]}, "third": {"300 K": [0.051, 0.5, 4.9, null], "600 K": [0.049, 0.49, 4.8, null], "900 K": [0.048, 0.48, 4.7, null]}}, "fermi_level_above_the_conduction_band_bottom_eV": {"300 K": [-0.06, 0.01, 0.14, null], "600 K": [-0.17, -0.05, 0.13, null], "900 K": [-0.31, -0.12, 0.1, null]}, "conductivity_mass_in_electron_masses": {"300 K": [0.53, 0.53, 0.55, null], "600 K": [0.54, 0.54, 0.56, null], "900 K": [0.56, 0.56, 0.57, null]}, "seebeck_mass_in_electron_masses": {"300 K": [0.52, 0.52, 0.53, null], "600 K": [0.53, 0.53, 0.53, null], "900 K": [0.53, 0.53, 0.53, null]}, "highest_power_factor_over_relaxation_time_1e10_W_per_m_K2_s": {"300 K": 3.0, "600 K": 8.4, "900 K": 15}, "doping_at_that_power_factor_per_cm3": {"300 K": 3e+19, "600 K": 1e+20, "900 K": 2e+20}, "seebeck_coefficient_at_that_power_factor_microvolt_per_K": {"300 K": -130, "600 K": -131, "900 K": -137}, "gap_of_these_bands_eV": 7.2}, "ground_state": {"method": "r²SCAN+rVV10", "program": "dft", "energy_above_hull_meV_per_atom": 27, "magnetic_order": "none"}, "notes_on_the_results": {"notes": ["The bands are r²SCAN's, corrected by a fit to HSE06's own levels at 40 k-points. Near the edges the fit misses a point that is left out of it by about 1 meV, on average.", "The bands have a gap of 7.20 eV, against a gap of 6.03 eV in r²SCAN with spin–orbit coupling.", "Within 0.3 eV of their bottom, the conduction bands have minima at Γ (one valley).", "A null Seebeck coefficient at one doping is where the Fermi level would lie over 0.5 eV beyond the gap, which wasn't calculated.", "The remaining notes are on the crystal's structure and ground state.", "Its volume ends 5% smaller than in the measured structure from which it began. The calculation leaves out thermal and zero-point expansion."]}, "run_times": {"this_property": ["r²SCAN single point (24 atoms, 48 k-points): 14 s on 4 vCPUs (AMD EPYC).", "r²SCAN single point (24 atoms, 168 k-points): 15 s on 16 vCPUs (AMD EPYC).", "r²SCAN single point with band energies, 2 runs (24 atoms, 48 k-points): 7 s (bands at 30 k-points) and 15 s (bands at 176 k-points) on 16 vCPUs (AMD EPYC).", "r²SCAN+SOC single point with band energies, 5 runs (24 atoms, 48 k-points): from 21 s (bands at 21 k-points) to 85 s (bands at 136 k-points) on 16 vCPUs, summing to 3.8 min.", "Gaussian-process model of a hybrid's correction to the bands, 3 runs: 1 to 2 s each on 4 vCPUs (AMD EPYC), summing to 5 s.", "HSE06+SOC single point with band energies, 2 runs (24 atoms, 18 k-points, light settings): 66 s (bands at 18 k-points) and 1.9 min (bands at 12 k-points) on 16 vCPUs.", "BoltzTraP2, band interpolation and Boltzmann transport (24 atoms, 8 bands, 234 irreducible k-points): 6 s on 4 vCPUs (AMD EPYC).", "BoltzTraP2, band interpolation and search for valleys (24 atoms, 8 bands, 234 irreducible k-points): 3 s on 4 vCPUs (AMD EPYC).", "Together these used 2.0 vCPU-hours."]}}